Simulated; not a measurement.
{"formula": "CsBeF3", "space_group": "Pnma", "property": "Bader charges", "method": {"name": "r²SCAN, with Bader's analysis of the density", "program": "our DFT code", "known_error": "In our tests on over 100 crystals, our DFT code's and VASP's mean charges of an element differed by 0.01 e in the median, and by about 0.3 e at most, in perchlorates, where our DFT code's match a calculation with all the electrons."}, "notes": ["A Bader charge is not an oxidation state: in a salt it's usually smaller, and in an alloy it also counts how the atoms share the space.", "Our own script averages the atoms' charges, and gives any maximum of the density on a bond between two like atoms of a non-metal or metalloid to those atoms.", "The remaining notes are on the crystal's structure and ground state.", "The gap of a halide in r²SCAN is typically 25 to 35% too narrow, by our tests."], "values": {"mean_charges_e": {"Cs": 0.94, "Be": 1.78, "F": -0.91}, "mean_basin_volumes_Å3": {"Cs": 36.4, "Be": 1.3, "F": 16.8}}, "structure": {"cell": {"a": 4.823, "b": 6.047, "c": 12.523}, "sites": [["Cs", "4c", 0.2337, 0.25, 0.105], ["Be", "4c", 0.319, 0.25, 0.8203], ["F", "4c", 0.1409, 0.25, 0.7135], ["F", "8d", 0.2368, 0.5392, 0.382]], "relaxed_in": "r²SCAN", "starting_structure": "a calculated one from the Materials Cloud three-dimensional crystals database, as copied in the data set Massive Atomic Diversity"}, "ground_state": {"method": "r²SCAN", "program": "our DFT code", "energy_above_hull_meV_per_atom": 0, "magnetic_order": "none"}, "notes_on_the_results": {"notes": ["The basins leave out 3% of the cell, where the density is under 0.001 electrons per bohr³.", "The remaining notes are on the crystal's structure and ground state.", "The crystal's relaxation began in space group P2_12_12_1 with 20 atoms in the primitive cell, and ended within 0.03 Å of the higher symmetry of space group Pnma."]}, "run_times": {"this_property": ["Our DFT code, r²SCAN single point with Bader charges (20 atoms, 96 k-points): 33 s on 4 vCPUs (AMD EPYC)."]}}